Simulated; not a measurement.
{"formula": "VO2", "space_group": "P4_2/mnm", "property": "magnetic ground state among collinear orders", "method": {"name": "r²SCAN", "program": "dft", "known_error": "On oxides and halides that come out as metals without a U in our tests, it told rightly whether a magnet has a net moment or is an antiferromagnet in 25 of 44, and gave moments to 32 of 38 that have no magnetic order."}, "notes": ["The moments are spins alone, and a site's is that within a sphere whose radius is about 0.4 of its atom's shortest bond.", "The polarisation is averaged over about 0.1 eV.", "A measured crystal that otherwise matches it is reported with a distortion to a lower symmetry, which the calculated one lacks.", "A real form can lie above another if it is made at high pressure or temperature. DFT can also misrank two forms, as r²SCAN puts rutile above anatase, and hcp Co above bcc.", "Without a U, r²SCAN can turn an insulating oxide or halide with moments into a metal.", "r²SCAN can give a metal moments that are too large, or that the real one lacks, and can choose the wrong order."], "caution": "Some of these results are doubtful; see the notes after them.", "structure": {"cell": {"a": 4.54, "c": 2.83}, "sites": [["V", "2a", 0, 0, 0], ["O", "4f", 0.3002, 0.3002, 0]], "relaxed_in": "r²SCAN", "starting_structure": "a calculated one from the Materials Project"}, "values": {"magnetic_order": "ferromagnetic", "kind_of_order_is_decided_in_this_method": true, "net_moment_μB_per_formula_unit": 1.0, "magnetisation_T": 0.4, "site_moments_μB": {"V": 0.89, "O": -0.08}, "spin_polarisation_at_fermi_level_percent": 100, "whole_band_gap_of_the_insulating_spin_eV": 2.23, "list_of_orders": [{"order": "parallel spins", "energy_meV_per_magnetic_atom": 0}, {"order": "spins opposed in none of the V–V pairs at 2.83 Å, 1/4 at 3.51 Å and half at 4.54 Å", "energy_meV_per_magnetic_atom": 51}, {"order": "spins opposed in half of the V–V pairs at 2.83 Å, 1/4 at 3.51 Å and 1/4 at 4.54 Å", "energy_meV_per_magnetic_atom": 77}, {"order": "spins opposed in none of the V–V pairs at 2.83 Å, half at 3.51 Å and all at 4.54 Å", "energy_meV_per_magnetic_atom": 87}, {"order": "spins opposed in all of the V–V pairs at 2.83 Å, half at 3.51 Å and all at 4.54 Å (0.7 μB on V)", "energy_meV_per_magnetic_atom": 121}]}, "measured": ["Measurements find no magnetic order, down to 10 K, by magnetic susceptibility, on a polycrystal, for the crystal whose published structure has space group P2_1/c (Zhang et al., Scientific Reports, 2018)."], "ground_state": {"method": "r²SCAN", "program": "dft", "energy_above_hull_meV_per_atom": 14}, "notes_on_the_results": {"notes": ["By their coarse meshes of k-points, the list's energies can be several meV off.", "The crystal's relaxation began in space group C2/m with 12 atoms in the primitive cell, and ended within 0.03 Å of the higher symmetry of space group P4_2/mnm.", "The crystal lies 14 meV per atom above another structure of this formula, a measured one (COD 1530870) in space group C2/m.", "This is the lowest state found from 19 collinear starts. The list's distances and energies, per V, are from rougher runs with fewer k-points, on the structure relaxed from parallel spins. With the two compared states relaxed and with the full k-points, the best other state lies 11.1 meV per V higher. The best other state turns over less often than the simplest orders do, as with two layers up and two down. Against parallel spins, one of the simplest lies at +57 meV per V with the full k-points, and any that had only a rougher run may lie lower. The list leaves out further states, from +93 up.", "It is a half-metal, with its gap in the minority spin."]}}